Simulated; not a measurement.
{"series": "on Si(100)-(2×1), with one H on each dimer atom: MCl₄ binds at Si–H and loses Cl as HCl", "what_changes": "the central atom M", "about": "These values are gathered from the members' own records, and the series may have further members that aren't given here. A pair of members is compared in the methods that have both. The methods disagree on it if two put it in opposite orders, each by more than any stated margin, and it's otherwise too close to tell if one is within that margin. Signs are counted likewise. A percentage is null where the mean size is within the margin. Agreement between methods doesn't show that they're right.", "quantities": [{"quantity": "the barrier from the lowest earlier minimum on the surface to the saddle, in eV", "methods_and_checks": [{"for": ["Hf"], "about": "Plane-wave PAW DFT on slabs in the DFT code, with no zero-point terms. A learned potential proposed the structures, r²SCAN+rVV10 converged them, and any other method is a single point on those. This sort of step hasn't been checked against measurements. Where 17 of our saddles' energies from the gas were set against experiments, mostly for small molecules on silicon and metals, r²SCAN+rVV10 was off by 0.38 eV on average (70% of their mean size), and too low in 16. On the same structures the error was 0.30 eV (55%) in rev-vdW-DF2, 0.28 eV (51%) in RPBE. RPBE has no dispersion term, so can put a state that dispersion binds, as it does a large adsorbed molecule, far too high. The methods' agreement is therefore also counted without it."}, {"for": ["Si", "V", "Zr"], "about": "Plane-wave PAW DFT on slabs in the DFT code, with no zero-point terms. A learned potential proposed the structures, r²SCAN+rVV10 converged them, and any other method is a single point on those. This sort of step hasn't been checked against measurements. Where 17 of our saddles' energies from the gas were set against experiments, mostly for small molecules on silicon and metals, r²SCAN+rVV10 was off by 0.38 eV on average (70% of their mean size), and too low in 16. On the same structures the error was 0.30 eV (55%) in rev-vdW-DF2, 0.28 eV (51%) in RPBE. RPBE has no dispersion term, so can put a state that dispersion binds, as it does a large adsorbed molecule, far too high. The methods' agreement is therefore also counted without it. A value “on a cluster” is a hybrid's on the slab, corrected to the named method on a cluster that is cut from it, and so isn't independent of that hybrid's."}], "members": [{"member": "Hf", "r²SCAN+rVV10": 1.7, "HSE06-D3(BJ)": 1.64, "rev-vdW-DF2": 1.64, "RPBE": 1.7, "ωB97M-V": 1.86}, {"member": "Si", "r²SCAN+rVV10": 2.02, "CCSD(T) on a cluster": 2.24, "HSE06-D3(BJ)": 1.98, "rev-vdW-DF2": 1.84, "RPBE": 2.44, "ωB97M-V": 2.19}, {"member": "V", "r²SCAN+rVV10": 1.25, "HSE06-D3(BJ)": 1.13, "rev-vdW-DF2": 1.17, "RPBE": 1.59, "ωB97M-V on a cluster": 1.38}, {"member": "Zr", "r²SCAN+rVV10": 1.64, "CCSD(T) on a cluster": 1.76, "HSE06-D3(BJ)": 1.57, "rev-vdW-DF2": 1.59, "RPBE": 1.66, "ωB97M-V": 1.79}], "agreement": {"margin": 0.03, "all methods but RPBE and CCSD(T) on a cluster and ωB97M-V on a cluster": {"on_each_member's_sign": {"agree": 4, "disagree": 0}, "on_each_pair's_order": {"agree": 6, "disagree": 0}}, "all methods": {"on_each_member's_sign": {"agree": 4, "disagree": 0}, "on_each_pair's_order": {"agree": 6, "disagree": 0}}, "HSE06-D3(BJ) against r²SCAN+rVV10": {"on_each_member's_sign": {"agree": 4, "disagree": 0}, "on_each_pair's_order": {"agree": 6, "disagree": 0}, "mean_difference": -0.0725, "mean_absolute_difference_as_percent_of_the_mean_size": 4.4, "mean_absolute_difference_in_changes_between_members_as_percent_of_their_mean_size": 10.5}, "rev-vdW-DF2 against r²SCAN+rVV10": {"on_each_member's_sign": {"agree": 4, "disagree": 0}, "on_each_pair's_order": {"agree": 6, "disagree": 0}, "mean_difference": -0.0925, "mean_absolute_difference_as_percent_of_the_mean_size": 5.6, "mean_absolute_difference_in_changes_between_members_as_percent_of_their_mean_size": 17.3}, "ωB97M-V against r²SCAN+rVV10": {"on_each_member's_sign": {"agree": 3, "disagree": 0}, "on_each_pair's_order": {"agree": 3, "disagree": 0}, "mean_difference": 0.16, "mean_absolute_difference_as_percent_of_the_mean_size": 9.0, "mean_absolute_difference_in_changes_between_members_as_percent_of_their_mean_size": 5.3}, "RPBE against r²SCAN+rVV10": {"on_each_member's_sign": {"agree": 4, "disagree": 0}, "on_each_pair's_order": {"agree": 6, "disagree": 0}, "mean_difference": 0.195, "mean_absolute_difference_as_percent_of_the_mean_size": 11.8, "mean_absolute_difference_in_changes_between_members_as_percent_of_their_mean_size": 66.7}, "CCSD(T) on a cluster against r²SCAN+rVV10": {"on_each_member's_sign": {"agree": 2, "disagree": 0}, "on_each_pair's_order": {"agree": 1, "disagree": 0}, "mean_difference": 0.17, "mean_absolute_difference_as_percent_of_the_mean_size": 9.3, "mean_absolute_difference_in_changes_between_members_as_percent_of_their_mean_size": 26.3}}}, {"quantity": "the largest rise on the whole way from the reactants to the products, any desorption included, in eV", "methods_and_checks": [{"for": ["Hf"], "about": "Plane-wave PAW DFT on slabs in the DFT code, with no zero-point terms. A learned potential proposed the structures, r²SCAN+rVV10 converged them, and any other method is a single point on those. This sort of step hasn't been checked against measurements. Where 17 of our saddles' energies from the gas were set against experiments, mostly for small molecules on silicon and metals, r²SCAN+rVV10 was off by 0.38 eV on average (70% of their mean size), and too low in 16. On the same structures the error was 0.30 eV (55%) in rev-vdW-DF2, 0.28 eV (51%) in RPBE. RPBE has no dispersion term, so can put a state that dispersion binds, as it does a large adsorbed molecule, far too high. The methods' agreement is therefore also counted without it."}, {"for": ["Si", "V", "Zr"], "about": "Plane-wave PAW DFT on slabs in the DFT code, with no zero-point terms. A learned potential proposed the structures, r²SCAN+rVV10 converged them, and any other method is a single point on those. This sort of step hasn't been checked against measurements. Where 17 of our saddles' energies from the gas were set against experiments, mostly for small molecules on silicon and metals, r²SCAN+rVV10 was off by 0.38 eV on average (70% of their mean size), and too low in 16. On the same structures the error was 0.30 eV (55%) in rev-vdW-DF2, 0.28 eV (51%) in RPBE. RPBE has no dispersion term, so can put a state that dispersion binds, as it does a large adsorbed molecule, far too high. The methods' agreement is therefore also counted without it. A value “on a cluster” is a hybrid's on the slab, corrected to the named method on a cluster that is cut from it, and so isn't independent of that hybrid's."}], "members": [{"member": "Hf", "r²SCAN+rVV10": 1.89, "HSE06-D3(BJ)": 1.8, "rev-vdW-DF2": 1.77, "RPBE": 2.22, "ωB97M-V": 1.96}, {"member": "Si", "r²SCAN+rVV10": 2.02, "CCSD(T) on a cluster": 2.24, "HSE06-D3(BJ)": 1.98, "rev-vdW-DF2": 1.84, "RPBE": 2.71, "ωB97M-V": 2.19}, {"member": "V", "r²SCAN+rVV10": 1.25, "HSE06-D3(BJ)": 1.13, "rev-vdW-DF2": 1.17, "RPBE": 1.96, "ωB97M-V on a cluster": 1.38}, {"member": "Zr", "r²SCAN+rVV10": 1.86, "CCSD(T) on a cluster": 1.87, "HSE06-D3(BJ)": 1.78, "rev-vdW-DF2": 1.76, "RPBE": 2.16, "ωB97M-V": 1.96}], "agreement": {"margin": 0.03, "all methods but RPBE and CCSD(T) on a cluster and ωB97M-V on a cluster": {"on_each_member's_sign": {"agree": 4, "disagree": 0}, "on_each_pair's_order": {"agree": 5, "disagree": 0, "too_close_to_tell": 1}}, "all methods": {"on_each_member's_sign": {"agree": 4, "disagree": 0}, "on_each_pair's_order": {"agree": 5, "disagree": 0, "too_close_to_tell": 1}}, "HSE06-D3(BJ) against r²SCAN+rVV10": {"on_each_member's_sign": {"agree": 4, "disagree": 0}, "on_each_pair's_order": {"agree": 5, "disagree": 0, "too_close_to_tell": 1}, "mean_difference": -0.0825, "mean_absolute_difference_as_percent_of_the_mean_size": 4.7, "mean_absolute_difference_in_changes_between_members_as_percent_of_their_mean_size": 10.7}, "rev-vdW-DF2 against r²SCAN+rVV10": {"on_each_member's_sign": {"agree": 4, "disagree": 0}, "on_each_pair's_order": {"agree": 5, "disagree": 0, "too_close_to_tell": 1}, "mean_difference": -0.12, "mean_absolute_difference_as_percent_of_the_mean_size": 6.8, "mean_absolute_difference_in_changes_between_members_as_percent_of_their_mean_size": 13.7}, "ωB97M-V against r²SCAN+rVV10": {"on_each_member's_sign": {"agree": 3, "disagree": 0}, "on_each_pair's_order": {"agree": 2, "disagree": 0, "too_close_to_tell": 1}, "mean_difference": 0.113, "mean_absolute_difference_as_percent_of_the_mean_size": 5.9, "mean_absolute_difference_in_changes_between_members_as_percent_of_their_mean_size": 62.5}, "RPBE against r²SCAN+rVV10": {"on_each_member's_sign": {"agree": 4, "disagree": 0}, "on_each_pair's_order": {"agree": 5, "disagree": 0, "too_close_to_tell": 1}, "mean_difference": 0.508, "mean_absolute_difference_as_percent_of_the_mean_size": 28.9, "mean_absolute_difference_in_changes_between_members_as_percent_of_their_mean_size": 67.9}, "CCSD(T) on a cluster against r²SCAN+rVV10": {"on_each_member's_sign": {"agree": 2, "disagree": 0}, "on_each_pair's_order": {"agree": 1, "disagree": 0}, "mean_difference": 0.115, "mean_absolute_difference_as_percent_of_the_mean_size": 5.9, "mean_absolute_difference_in_changes_between_members_as_percent_of_their_mean_size": 131.3}}}, {"quantity": "the saddle's energy from the gas, in eV", "methods_and_checks": [{"for": ["Hf"], "about": "Plane-wave PAW DFT on slabs in the DFT code, with no zero-point terms. A learned potential proposed the structures, r²SCAN+rVV10 converged them, and any other method is a single point on those. This sort of step hasn't been checked against measurements. Where 17 of our saddles' energies from the gas were set against experiments, mostly for small molecules on silicon and metals, r²SCAN+rVV10 was off by 0.38 eV on average (70% of their mean size), and too low in 16. On the same structures the error was 0.30 eV (55%) in rev-vdW-DF2, 0.28 eV (51%) in RPBE. RPBE has no dispersion term, so can put a state that dispersion binds, as it does a large adsorbed molecule, far too high. The methods' agreement is therefore also counted without it."}, {"for": ["Si", "V", "Zr"], "about": "Plane-wave PAW DFT on slabs in the DFT code, with no zero-point terms. A learned potential proposed the structures, r²SCAN+rVV10 converged them, and any other method is a single point on those. This sort of step hasn't been checked against measurements. Where 17 of our saddles' energies from the gas were set against experiments, mostly for small molecules on silicon and metals, r²SCAN+rVV10 was off by 0.38 eV on average (70% of their mean size), and too low in 16. On the same structures the error was 0.30 eV (55%) in rev-vdW-DF2, 0.28 eV (51%) in RPBE. RPBE has no dispersion term, so can put a state that dispersion binds, as it does a large adsorbed molecule, far too high. The methods' agreement is therefore also counted without it. A value “on a cluster” is a hybrid's on the slab, corrected to the named method on a cluster that is cut from it, and so isn't independent of that hybrid's."}], "members": [{"member": "Hf", "r²SCAN+rVV10": 1.24, "HSE06-D3(BJ)": 0.94, "rev-vdW-DF2": 1.22, "RPBE": 2.22, "ωB97M-V": 1.27}, {"member": "Si", "r²SCAN+rVV10": 1.72, "CCSD(T) on a cluster": 1.86, "HSE06-D3(BJ)": 1.53, "rev-vdW-DF2": 1.54, "RPBE": 2.71, "ωB97M-V": 1.8}, {"member": "V", "r²SCAN+rVV10": 0.86, "HSE06-D3(BJ)": 0.64, "rev-vdW-DF2": 0.8, "RPBE": 1.96, "ωB97M-V on a cluster": 0.93}, {"member": "Zr", "r²SCAN+rVV10": 1.17, "CCSD(T) on a cluster": 1.17, "HSE06-D3(BJ)": 0.87, "rev-vdW-DF2": 1.16, "RPBE": 2.16, "ωB97M-V": 1.2}], "agreement": {"margin": 0.03, "all methods but RPBE and CCSD(T) on a cluster and ωB97M-V on a cluster": {"on_each_member's_sign": {"agree": 4, "disagree": 0}, "on_each_pair's_order": {"agree": 6, "disagree": 0}}, "all methods": {"on_each_member's_sign": {"agree": 4, "disagree": 0}, "on_each_pair's_order": {"agree": 6, "disagree": 0}}, "HSE06-D3(BJ) against r²SCAN+rVV10": {"on_each_member's_sign": {"agree": 4, "disagree": 0}, "on_each_pair's_order": {"agree": 6, "disagree": 0}, "mean_difference": -0.252, "mean_absolute_difference_as_percent_of_the_mean_size": 20.2, "mean_absolute_difference_in_changes_between_members_as_percent_of_their_mean_size": 15.5}, "rev-vdW-DF2 against r²SCAN+rVV10": {"on_each_member's_sign": {"agree": 4, "disagree": 0}, "on_each_pair's_order": {"agree": 6, "disagree": 0}, "mean_difference": -0.0675, "mean_absolute_difference_as_percent_of_the_mean_size": 5.4, "mean_absolute_difference_in_changes_between_members_as_percent_of_their_mean_size": 20.8}, "ωB97M-V against r²SCAN+rVV10": {"on_each_member's_sign": {"agree": 3, "disagree": 0}, "on_each_pair's_order": {"agree": 3, "disagree": 0}, "mean_difference": 0.0467, "mean_absolute_difference_as_percent_of_the_mean_size": 3.4, "mean_absolute_difference_in_changes_between_members_as_percent_of_their_mean_size": 9.1}, "RPBE against r²SCAN+rVV10": {"on_each_member's_sign": {"agree": 4, "disagree": 0}, "on_each_pair's_order": {"agree": 6, "disagree": 0}, "mean_difference": 1.02, "mean_absolute_difference_as_percent_of_the_mean_size": 81.4, "mean_absolute_difference_in_changes_between_members_as_percent_of_their_mean_size": 13.6}, "CCSD(T) on a cluster against r²SCAN+rVV10": {"on_each_member's_sign": {"agree": 2, "disagree": 0}, "on_each_pair's_order": {"agree": 1, "disagree": 0}, "mean_difference": 0.07, "mean_absolute_difference_as_percent_of_the_mean_size": 4.8, "mean_absolute_difference_in_changes_between_members_as_percent_of_their_mean_size": 25.5}}}, {"quantity": "the adsorption energy, in eV", "methods_and_checks": [{"for": ["Hf"], "about": "Plane-wave PAW DFT on slabs in the DFT code, with no zero-point terms. A learned potential proposed the structures, r²SCAN+rVV10 converged them, and any other method is a single point on those. This sort of step hasn't been checked against measurements. Where 17 of our saddles' energies from the gas were set against experiments, mostly for small molecules on silicon and metals, r²SCAN+rVV10 was off by 0.38 eV on average (70% of their mean size), and too low in 16. On the same structures the error was 0.30 eV (55%) in rev-vdW-DF2, 0.28 eV (51%) in RPBE. RPBE has no dispersion term, so can put a state that dispersion binds, as it does a large adsorbed molecule, far too high. The methods' agreement is therefore also counted without it."}, {"for": ["Si", "V", "Zr"], "about": "Plane-wave PAW DFT on slabs in the DFT code, with no zero-point terms. A learned potential proposed the structures, r²SCAN+rVV10 converged them, and any other method is a single point on those. This sort of step hasn't been checked against measurements. Where 17 of our saddles' energies from the gas were set against experiments, mostly for small molecules on silicon and metals, r²SCAN+rVV10 was off by 0.38 eV on average (70% of their mean size), and too low in 16. On the same structures the error was 0.30 eV (55%) in rev-vdW-DF2, 0.28 eV (51%) in RPBE. RPBE has no dispersion term, so can put a state that dispersion binds, as it does a large adsorbed molecule, far too high. The methods' agreement is therefore also counted without it. A value “on a cluster” is a hybrid's on the slab, corrected to the named method on a cluster that is cut from it, and so isn't independent of that hybrid's."}], "members": [{"member": "Hf", "r²SCAN+rVV10": -0.46, "HSE06-D3(BJ)": -0.69, "rev-vdW-DF2": -0.42, "RPBE": 0.52, "ωB97M-V": -0.59}, {"member": "Si", "r²SCAN+rVV10": -0.29, "CCSD(T) on a cluster": -0.38, "HSE06-D3(BJ)": -0.45, "rev-vdW-DF2": -0.3, "RPBE": 0.28, "ωB97M-V": -0.39}, {"member": "V", "r²SCAN+rVV10": -0.39, "HSE06-D3(BJ)": -0.49, "rev-vdW-DF2": -0.37, "RPBE": 0.36, "ωB97M-V on a cluster": -0.45}, {"member": "Zr", "r²SCAN+rVV10": -0.47, "CCSD(T) on a cluster": -0.58, "HSE06-D3(BJ)": -0.71, "rev-vdW-DF2": -0.44, "RPBE": 0.5, "ωB97M-V": -0.6}], "agreement": {"margin": 0.03, "all methods but RPBE and CCSD(T) on a cluster and ωB97M-V on a cluster": {"on_each_member's_sign": {"agree": 4, "disagree": 0}, "on_each_pair's_order": {"agree": 5, "disagree": 0, "too_close_to_tell": 1}}, "all methods": {"on_each_member's_sign": {"agree": 0, "disagree": 4}, "on_each_pair's_order": {"agree": 0, "disagree": 5, "too_close_to_tell": 1}}, "HSE06-D3(BJ) against r²SCAN+rVV10": {"on_each_member's_sign": {"agree": 4, "disagree": 0}, "on_each_pair's_order": {"agree": 5, "disagree": 0, "too_close_to_tell": 1}, "mean_difference": -0.182, "mean_absolute_difference_as_percent_of_the_mean_size": 45.3, "mean_absolute_difference_in_changes_between_members_as_percent_of_their_mean_size": 80.3}, "rev-vdW-DF2 against r²SCAN+rVV10": {"on_each_member's_sign": {"agree": 4, "disagree": 0}, "on_each_pair's_order": {"agree": 5, "disagree": 0, "too_close_to_tell": 1}, "mean_difference": 0.02, "mean_absolute_difference_as_percent_of_the_mean_size": 6.2, "mean_absolute_difference_in_changes_between_members_as_percent_of_their_mean_size": 26.2}, "ωB97M-V against r²SCAN+rVV10": {"on_each_member's_sign": {"agree": 3, "disagree": 0}, "on_each_pair's_order": {"agree": 2, "disagree": 0, "too_close_to_tell": 1}, "mean_difference": -0.12, "mean_absolute_difference_as_percent_of_the_mean_size": 29.5, "mean_absolute_difference_in_changes_between_members_as_percent_of_their_mean_size": 16.7}, "RPBE against r²SCAN+rVV10": {"on_each_member's_sign": {"agree": 0, "disagree": 4}, "on_each_pair's_order": {"agree": 0, "disagree": 5, "too_close_to_tell": 1}, "mean_difference": 0.818, "mean_absolute_difference_as_percent_of_the_mean_size": 203.1, "mean_absolute_difference_in_changes_between_members_as_percent_of_their_mean_size": 237.7}, "CCSD(T) on a cluster against r²SCAN+rVV10": {"on_each_member's_sign": {"agree": 2, "disagree": 0}, "on_each_pair's_order": {"agree": 1, "disagree": 0}, "mean_difference": -0.1, "mean_absolute_difference_as_percent_of_the_mean_size": 26.3, "mean_absolute_difference_in_changes_between_members_as_percent_of_their_mean_size": 11.1}}}, {"quantity": "the reaction energy, in eV", "methods_and_checks": [{"for": ["Hf"], "about": "Plane-wave PAW DFT on slabs in the DFT code, with no zero-point terms. A learned potential proposed the structures, r²SCAN+rVV10 converged them, and any other method is a single point on those. This sort of step hasn't been checked against measurements. Where 17 of our saddles' energies from the gas were set against experiments, mostly for small molecules on silicon and metals, r²SCAN+rVV10 was off by 0.38 eV on average (70% of their mean size), and too low in 16. On the same structures the error was 0.30 eV (55%) in rev-vdW-DF2, 0.28 eV (51%) in RPBE. RPBE has no dispersion term, so can put a state that dispersion binds, as it does a large adsorbed molecule, far too high. The methods' agreement is therefore also counted without it."}, {"for": ["Si", "V", "Zr"], "about": "Plane-wave PAW DFT on slabs in the DFT code, with no zero-point terms. A learned potential proposed the structures, r²SCAN+rVV10 converged them, and any other method is a single point on those. This sort of step hasn't been checked against measurements. Where 17 of our saddles' energies from the gas were set against experiments, mostly for small molecules on silicon and metals, r²SCAN+rVV10 was off by 0.38 eV on average (70% of their mean size), and too low in 16. On the same structures the error was 0.30 eV (55%) in rev-vdW-DF2, 0.28 eV (51%) in RPBE. RPBE has no dispersion term, so can put a state that dispersion binds, as it does a large adsorbed molecule, far too high. The methods' agreement is therefore also counted without it. A value “on a cluster” is a hybrid's on the slab, corrected to the named method on a cluster that is cut from it, and so isn't independent of that hybrid's."}], "members": [{"member": "Hf", "r²SCAN+rVV10": 1.43, "HSE06-D3(BJ)": 1.11, "rev-vdW-DF2": 1.35, "RPBE": 1.8, "ωB97M-V": 1.38}, {"member": "Si", "r²SCAN+rVV10": 0.47, "CCSD(T) on a cluster": 0.37, "HSE06-D3(BJ)": 0.18, "rev-vdW-DF2": 0.35, "RPBE": 0.82, "ωB97M-V": 0.41}, {"member": "V", "r²SCAN+rVV10": 0.64, "HSE06-D3(BJ)": 0.28, "rev-vdW-DF2": 0.6, "RPBE": 1.19, "ωB97M-V on a cluster": 0.3}, {"member": "Zr", "r²SCAN+rVV10": 1.39, "CCSD(T) on a cluster": 1.29, "HSE06-D3(BJ)": 1.07, "rev-vdW-DF2": 1.32, "RPBE": 1.78, "ωB97M-V": 1.36}], "agreement": {"margin": 0.03, "all methods but RPBE and CCSD(T) on a cluster and ωB97M-V on a cluster": {"on_each_member's_sign": {"agree": 4, "disagree": 0}, "on_each_pair's_order": {"agree": 5, "disagree": 0, "too_close_to_tell": 1}}, "all methods": {"on_each_member's_sign": {"agree": 4, "disagree": 0}, "on_each_pair's_order": {"agree": 5, "disagree": 0, "too_close_to_tell": 1}}, "HSE06-D3(BJ) against r²SCAN+rVV10": {"on_each_member's_sign": {"agree": 4, "disagree": 0}, "on_each_pair's_order": {"agree": 6, "disagree": 0}, "mean_difference": -0.322, "mean_absolute_difference_as_percent_of_the_mean_size": 32.8, "mean_absolute_difference_in_changes_between_members_as_percent_of_their_mean_size": 5.8}, "rev-vdW-DF2 against r²SCAN+rVV10": {"on_each_member's_sign": {"agree": 4, "disagree": 0}, "on_each_pair's_order": {"agree": 5, "disagree": 0, "too_close_to_tell": 1}, "mean_difference": -0.0775, "mean_absolute_difference_as_percent_of_the_mean_size": 7.9, "mean_absolute_difference_in_changes_between_members_as_percent_of_their_mean_size": 6.9}, "ωB97M-V against r²SCAN+rVV10": {"on_each_member's_sign": {"agree": 3, "disagree": 0}, "on_each_pair's_order": {"agree": 2, "disagree": 0, "too_close_to_tell": 1}, "mean_difference": -0.0467, "mean_absolute_difference_as_percent_of_the_mean_size": 4.3, "mean_absolute_difference_in_changes_between_members_as_percent_of_their_mean_size": 3.1}, "RPBE against r²SCAN+rVV10": {"on_each_member's_sign": {"agree": 4, "disagree": 0}, "on_each_pair's_order": {"agree": 5, "disagree": 0, "too_close_to_tell": 1}, "mean_difference": 0.415, "mean_absolute_difference_as_percent_of_the_mean_size": 42.2, "mean_absolute_difference_in_changes_between_members_as_percent_of_their_mean_size": 17.1}, "CCSD(T) on a cluster against r²SCAN+rVV10": {"on_each_member's_sign": {"agree": 2, "disagree": 0}, "on_each_pair's_order": {"agree": 1, "disagree": 0}, "mean_difference": -0.1, "mean_absolute_difference_as_percent_of_the_mean_size": 10.8, "mean_absolute_difference_in_changes_between_members_as_percent_of_their_mean_size": 0.0}}}]}